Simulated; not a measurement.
{"formula": "C5H4BrNO3", "space_group": "Pna2_1", "property": "refractive index and optical absorption", "method": {"name": "r²SCAN+rVV10 by independent particles, moved to HSE06's gap, without excitons, local fields, phonons or spin–orbit coupling", "program": "dft", "known_error": "In our tests on three crystals of molecules or rare-gas atoms the refractive index was 6 to 9% too high, partly because their relaxed cells are denser than the measured ones."}, "notes": ["Local fields, which are strong in a molecule or a molecular ion, would lower the index most along its bonds, and can halve the birefringence, though they hardly changed a carbonate's.", "The onsets rest on HSE06's gap, which is too narrow in such crystals, and leave out excitons, which lower a real edge and so take back much of that error, or reverse it. In our two tests, that gap lay 0.3 and 0.4 eV above the measured edge of absorption.", "Coordinates of k are in the reciprocal axes of the conventional cell.", "The remaining notes are on the crystal's structure and ground state.", "In a crystal of molecules, the gap in r²SCAN+rVV10 was typically 35 to 45% narrower than by G₀W₀ in our tests."], "values": {"refractive_index_at_long_wavelengths": 1.88, "electronic_permittivity": 3.54, "refractive_index_at_589_nm": 1.99, "refractive_index_at_589_nm_by_polarisation": {"along a": 1.78, "along b": 2.18, "along c": 1.99}, "birefringence_at_long_wavelengths": 0.325, "birefringence_at_589_nm": 0.408, "abbe_number": 8.7, "onset_of_direct_absorption_at_1_per_μm_eV": 3.3, "onset_above_band_gap_eV": 0.01, "onset_of_direct_absorption_at_10_per_μm_eV": 3.33, "direct_absorption_at_589_nm_per_μm": 0, "efficiency_of_an_ideal_solar_cell_0.5_μm_thick_by_direct_absorption_percent": 2.2}, "structure": {"cell": {"a": 7.2, "b": 15.664, "c": 5.498}, "sites": [["C", "4a", 0.0734, 0.2012, 0], ["C", "4a", 0.1577, 0.2167, 0.2185], ["C", "4a", 0.166, 0.0778, 0.1269], ["C", "4a", 0.1871, 0.9853, 0.106], ["C", "4a", 0.2181, 0.136, 0.3009], ["H", "4a", 0.0555, 0.9521, 0.0846], ["H", "4a", 0.1738, 0.2779, 0.3056], ["H", "4a", 0.2072, 0.6225, 0.9667], ["H", "4a", 0.235, 0.4588, 0.7573], ["O", "4a", 0.0032, 0.3335, 0.8651], ["O", "4a", 0.0749, 0.1175, 0.9426], ["O", "4a", 0.0974, 0.7766, 0.1599], ["N", "4a", -0.0116, 0.2559, 0.831], ["Br", "4a", 0.1733, 0.4543, 0.3083]], "relaxed_in": "r²SCAN+rVV10", "starting_structure": "a measured one from the Crystallography Open Database"}, "ground_state": {"method": "r²SCAN+rVV10", "program": "dft", "energy_above_hull_meV_per_atom": 546, "magnetic_order": "none"}, "notes_on_the_results": {"notes": ["Every transition is moved up by 0.77 eV, which makes the least direct gap 3.30 eV, as in HSE06. That is also its band gap.", "The transition across r²SCAN+rVV10's least direct gap, at the zone-boundary point k = (0, 0, 0.5), is weak: its Kane energy 2|p|²/m is 0.47 eV, as a mean over polarisations (0.86 along a, 0.00 along b and 0.54 along c). Several states lie at each end, and the Kane energy is summed over those at one end. The first transition at that point whose mean Kane energy is 1 eV or more lies 0.13 eV higher. But absorption is strong just above that gap, so the transition across the least direct gap doesn't describe the edge.", "The polarisations' onsets lie close together: their spread, from where one reaches 1 per μm to where all do, is 0.02 eV.", "Up to 10 eV, the mean ε₂, smoothed by 0.1 eV, has 5 peaks, of which the lowest in energy and the most prominent are 6.3 at 3.5 eV, 1.9 at 4.8 eV, 3.6 at 5.5 eV and 3.4 at 9.0 eV.", "The remaining notes are on the crystal's structure and ground state.", "Its volume ends 8% smaller than in the measured structure from which it began. The calculation leaves out thermal and zero-point expansion."]}, "run_times": {"this_property": ["HSE06 single point with band energies (56 atoms, 18 k-points, bands at 7 k-points): 1.9 min on 32 vCPUs (Intel Xeon).", "r²SCAN+rVV10 single point with independent-particle optics (56 atoms, 36 k-points, 18-point k-mesh for the optics, 252 bands, k·p interpolation between the k-points): 35 s on 16 vCPUs (AMD EPYC).", "r²SCAN+rVV10 single point with independent-particle optics (56 atoms, 36 k-points, 1 k-point for the optics, 81 empty bands): 59 s on 16 vCPUs (Intel Xeon).", "Together these used 87 vCPU-minutes."]}}